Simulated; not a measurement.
{"step": "H in the O vacancy → the vacancy + H on a nearby anion, in a cell of charge +1", "site": "a vacancy of O", "place": "0.2 Å into the amorphous HfO₂ from interface 3, the second interface of SiO₂ with HfO₂", "stack": "Al-doped HfO₂/SiO₂ on Si(001)", "series": ["the reactions of one O vacancy (at O275, a vacancy of O) in a stack of Al-doped HfO₂/SiO₂ on Si(001), by the reagent"], "model": "The clean cell has 290 atoms and is 10.9 × 10.9 Å in the plane. It repeats 16 Å of Si, 6 Å of amorphous SiO₂, 11 Å of amorphous HfO₂ and 5 Å of amorphous SiO₂, with no vacuum. The cell is a periodic stack of 16 Å of Si(001), at its own r²SCAN lattice in the plane, and 11 Å of amorphous HfO₂, of about 9.2 g/cm³, with 6 Å of amorphous SiO₂ between them on each side. Two Al atoms (1.7×10¹⁴ cm⁻²) lie at each interface of the SiO₂ with the HfO₂, as a dipole layer. The channel's two faces have 24 Si–O and 4 Si–H bonds, and 2 Si–Si between their own atoms. The film has just enough oxygen to close every shell. The learned potentials NEP89 and PET-MAD melted the film and cooled it over about 160 ps, with restraints that kept the faces' chosen bonds, the layers and a small dipole, and kept it from crystallising. It was chosen from several such quenches for a clean gap and a weak field in the channel, in r²SCAN. r²SCAN made and undid 24 defects in it, to let it settle, and relaxed its atoms and its period. A real interface has many local structures, and this is only one model.", "method": "Plane-wave PAW DFT in our DFT code, with waves that fade out about a cutoff of 510 eV and end at 561, the one k-point (¼, ¼, ¼) and 0.01 eV of Gaussian smearing. A model of springs sketched routes for this step, with its possible partners and the sides from which they meet. A learned potential followed those, and proposed 4 routes. The meta-GGA r²SCAN took a single point at each one's top, and relaxed the ends of each, with all atoms free in a fixed lattice. It ran a climbing-image nudged elastic band of five inner images on 3 of them, and the one with about the lowest top is given, with a preference for the named bonds and for low ends. The screened hybrid HSE06 then relaxed that route's ends and band again. The values in the double range-separated hybrid HISS are single points on HSE06's structures. A charge's periodic images are removed by this study's own solution of Komsa and Pasquarello's model for layered dielectrics. A band edge is the bulk's in the same functional, lined up by the potential in its layer. Every functional's start, top and end were solved with a search for lower electronic states. This is one step at one site of one model, and another mechanism can be lower. The energies have no vibrations, tunnelling or temperature.", "known_errors": "Against 10 measured activation energies of H₂'s reaction with dangling bonds and of the H's loss, with zero-point terms, HSE06 was 0.35 eV off on average (16% of their size). That missed our marks, but beat predicting no change between like cases. The others' mean misses were: HISS 0.36 eV (17%), r²SCAN 0.39 eV (18%). At the Si and Ge of a channel, its barriers counted from H₂ in the gas were on average 0.33 eV too low (21%), and its energies to free an H atom 0.48 eV too high (18%). Some of the measured barriers count from H₂ dissolved in the oxide, which could move that first error by 0.1 eV (6%) either way. Those are all in Si, SiGe, SiC or SiO₂, and no other material's, passivant's or step's energy was checked. In 162 cases drawn at random, a wider search from another seed found a top over 0.1 eV lower in r²SCAN for 11, by up to 1.05 eV (65% of its barrier). In 124 cases, VASP's r²SCAN barrier on the same structures differed by 0.01 eV on average (0.9%).", "notes": ["In HSE06 and r²SCAN the program warned that an end may lie above its minimum, which would make the barrier from it too low.", "In HSE06 the path passes a well of at least 0.24 eV, so it is more than one step, and only one of its tops was climbed.", "In HSE06 the path dips at least 0.16 eV under its end on that side of the top, so the barrier from that dip is higher.", "In r²SCAN another route's end, with the products placed otherwise, lies 0.22 eV under this one's, so the barrier from there is that much higher.", "The two paths differ in whether Hf126–O246, O124–Hf218 and O190–Hf273 change, so some of the functionals' spread may come from that."], "conventions": "The reaction energy is the end's less the start's. Each is this route's own local minimum, with the reactants or the products side by side, and their lowest form can lie well under it. Atoms keep their numbers in the clean stack, but for added ones and the site's own H, which follow those, and z runs across the layers. Each near atom is given in one periodic image, so a bond may cross the cell's edge. An IAO charge is an atom's charge in our DFT code's intrinsic atomic orbitals. This thin cell's gap is wider than the bulk's, so it can hold a carrier on atoms that it would leave in a thick layer.", "bonds_in_HSE06": {"broken": ["Hf223–H291", "O244–Si274", "Si274–H291"], "formed": ["Hf223–Si274", "O244–H291"]}, "barrier_eV": {"HSE06": 2.09, "HISS": 2.26, "r²SCAN": 2.15}, "reverse_barrier_eV": {"HSE06": 0.46, "HISS": 0.47, "r²SCAN": 0.44}, "reaction_energy_eV": {"HSE06": 1.63, "HISS": 1.79, "r²SCAN": 1.71}, "agreement_of_the_functionals": {"spread_of_the_barrier": "0.17 eV, or 8% of HSE06's barrier", "all_give_the_reaction_energy_one_sign": true}, "paths": {"HSE06": {"distance_along_it_angstrom": [0.0, 1.52, 2.96, 4.08, 5.46, 6.22, 7.39], "uncorrected_energy_eV": [0.0, 0.18, 2.09, 1.57, 1.46, 1.69, 1.62], "lengths_angstrom": {"Hf223–Si274": [3.59, 3.55, 3.27, 3.06, 3.02, 3.05, 3.18], "Hf223–H291": [2.3, 2.14, 2.17, 2.71, 2.72, 3.04, 3.29], "O244–Si274": [1.65, 1.65, 1.7, 1.82, 1.79, 2.02, 2.75], "O244–H291": [2.5, 2.41, 2.06, 1.64, 1.58, 1.01, 0.96], "Si274–H291": [1.49, 1.47, 1.8, 2.37, 2.47, 2.4, 2.81]}}, "r²SCAN": {"distance_along_it_angstrom": [0.0, 1.16, 2.15, 3.43, 4.74, 5.93, 7.33], "uncorrected_energy_eV": [0.0, 0.03, 0.3, 2.16, 1.69, 1.74, 1.7], "lengths_angstrom": {"O124–Hf218": [3.01, 2.41, 2.37, 2.35, 2.39, 2.41, 2.39], "Hf126–O246": [2.56, 2.88, 3.0, 3.1, 3.21, 3.2, 3.17], "O190–Hf273": [3.06, 2.86, 2.78, 2.76, 2.57, 2.54, 2.6], "Hf223–Si274": [3.62, 3.6, 3.53, 3.26, 3.05, 3.03, 3.18], "Hf223–H291": [2.34, 2.29, 2.11, 2.16, 2.72, 2.82, 3.29], "O244–Si274": [1.66, 1.66, 1.65, 1.71, 1.82, 1.89, 2.8], "O244–H291": [2.51, 2.5, 2.36, 2.05, 1.62, 1.33, 0.97], "Si274–H291": [1.49, 1.49, 1.47, 1.82, 2.43, 2.44, 2.85]}}}, "hydrogen's_vibrations_in_r²SCAN": {"moving_atoms_with_all_others_held": ["H291"], "harmonic_modes_per_cm": {"start": [846, 936, 2159], "top": ["971i", 1015, 1588], "end": [623, 940, 3593]}, "zero_point_energy_to_add_eV": {"barrier": {"H": -0.083, "D": -0.059}, "reverse_barrier": {"H": -0.158, "D": -0.112}, "reaction_energy": {"H": 0.075, "D": 0.053}}}, "rates": {"about": "Estimates as (kT/h) exp(−barrier/kT), with any zero-point term above, and with no entropy or tunnelling. They are for atoms that already lie as at that end, so the supply of a reactant isn't in them. A barrier under 0.15 eV has none, nor has a path with no top between its ends, or an end that is held or that lies over a dip. The isotope ratio is from the harmonic partition functions of the modes above. An error of 0.1 eV is a factor of 18 at 125 °C, and of 6 at 400 °C.", "forward at 125 °C": {"log10_per_second": {"HSE06": -12.5, "HISS": -14.6, "r²SCAN": -13.2}, "spread_in_decades": 2.1, "rate_over_that_with_D_for_every_moving_H": 2.2}, "forward at 400 °C": {"log10_per_second": {"HSE06": -1.9, "HISS": -3.2, "r²SCAN": -2.3}, "spread_in_decades": 1.3, "rate_over_that_with_D_for_every_moving_H": 1.7}, "reverse at 125 °C": {"log10_per_second": {"r²SCAN": 9.3}, "rate_over_that_with_D_for_every_moving_H": 4.3}, "reverse at 400 °C": {"log10_per_second": {"r²SCAN": 11.0}, "rate_over_that_with_D_for_every_moving_H": 2.6}}, "electrons_in_HSE06": {"gap of Si, eV": 1.13, "start": {"iao_charges": {"H291": -0.25, "Si274": 1.62, "Al166": 1.27, "Hf223": 1.61, "O244": -0.9}}, "top": {"iao_charges": {"H291": 0.14, "Si274": 1.23, "Al166": 1.25, "Hf223": 1.52, "O244": -0.92}, "localised orbitals over the valence edge of Si": [{"eV": -2.3, "spin": "both", "filling": 1.0, "largest_shares": {"Si274": 0.15, "H291": 0.15, "O185": 0.1, "O158": 0.04}}]}, "end": {"iao_charges": {"H291": 0.39, "Si274": 1.0, "Al166": 1.23, "Hf223": 1.56, "O244": -0.8}, "localised orbitals over the valence edge of Si": [{"eV": 1.92, "spin": "both", "filling": 0.0, "largest_shares": {"Si274": 0.3, "Hf223": 0.17, "Hf220": 0.05}}]}}, "ends_in_HSE06": {"start": [{"atom": "H291", "bonds_angstrom": {"Si274": 1.491, "Hf223": 2.305}, "bond_angles_degrees": [141.5]}, {"atom": "Si274", "bonds_angstrom": {"H291": 1.491, "O240": 1.596, "O158": 1.603, "O244": 1.651}, "bond_angles_degrees": [105.5, 105.8, 106.4, 106.9, 114.8, 116.5]}, {"atom": "Al166", "bonds_angstrom": {"O191": 1.714, "O234": 1.818, "O277": 1.829, "O150": 1.829}, "bond_angles_degrees": [84.9, 98.7, 104.4, 116.5, 117.1, 131.8]}, {"atom": "Hf223", "bonds_angstrom": {"O231": 1.879, "O234": 2.097, "O169": 2.101, "O164": 2.151, "O185": 2.166, "H291": 2.305}}, {"atom": "O244", "bonds_angstrom": {"Si274": 1.651, "Si183": 1.693, "Hf220": 2.727}, "bond_angles_degrees": [103.8, 122.0, 126.0]}], "end": [{"atom": "H291", "bonds_angstrom": {"O244": 0.964}}, {"atom": "Si274", "bonds_angstrom": {"O240": 1.615, "O158": 1.619, "Hf223": 3.176}, "bond_angles_degrees": [106.9, 117.6, 133.7]}, {"atom": "Al166", "bonds_angstrom": {"O191": 1.717, "O234": 1.8, "O150": 1.819, "O277": 1.836}, "bond_angles_degrees": [85.9, 99.1, 102.2, 116.5, 117.2, 132.6]}, {"atom": "Hf223", "bonds_angstrom": {"O231": 1.901, "O234": 2.091, "O169": 2.118, "O164": 2.143, "O185": 2.174, "Si274": 3.176}}, {"atom": "O244", "bonds_angstrom": {"H291": 0.964, "Si183": 1.675, "Hf220": 2.597}, "bond_angles_degrees": [106.3, 113.9, 132.4]}]}, "near_atoms_in_HSE06_angstrom": {"start": {"H291": [1.55, 0.16, 0.77], "O185": [-0.89, -0.27, -0.88], "Si274": [0.83, 0.54, 2.02], "O244": [-0.67, 1.04, 1.54], "Hf223": [1.18, -0.74, -1.32], "O169": [0.52, -2.1, 0.14], "Hf220": [-1.9, -1.26, 0.74], "O234": [1.94, 1.19, -1.58], "O240": [0.84, -0.75, 2.96], "Hf250": [-2.41, 0.65, -1.94], "O158": [1.59, 1.83, 2.58], "O277": [1.01, 3.15, 0.32], "O163": [-3.26, -0.06, -0.18], "Al166": [2.54, 2.45, -0.41], "Si183": [-1.53, 2.34, 2.18], "O212": [-2.2, -0.86, 2.65], "Si263": [1.14, 3.31, 1.99], "Si242": [1.22, -2.29, 3.4], "O194": [-0.39, 3.46, 2.53], "O191": [3.76, 1.97, 0.69], "O186": [-2.57, 3.05, 1.13], "O178": [-2.3, 1.65, 3.41], "Si136": [-2.72, 0.13, 3.84], "O280": [4.89, -0.49, -0.25]}, "top, those over 0.1 Å from the start": {"H291": [0.0, 0.0, 0.0], "O185": [-0.91, -0.42, -0.7], "Si274": [0.64, 0.4, 1.63], "O244": [-0.94, 1.0, 1.53], "Hf223": [1.56, -0.83, -1.26], "O169": [1.08, -2.26, 0.02], "Hf220": [-2.14, -1.27, 0.9], "O234": [2.06, 1.2, -1.63], "O240": [0.69, -0.81, 2.73], "O158": [1.49, 1.63, 2.26], "O277": [0.96, 3.19, 0.24], "Si183": [-1.64, 2.33, 2.23], "O212": [-2.38, -0.89, 2.81], "Si263": [1.11, 3.18, 1.92], "Si242": [1.13, -2.27, 3.3], "O186": [-2.68, 3.09, 1.21], "O178": [-2.42, 1.69, 3.48], "Si136": [-2.84, 0.18, 3.94], "O280": [4.84, -0.45, -0.34]}, "end, those over 0.1 Å from the start": {"H291": [-0.6, 1.48, 0.36], "Si274": [1.47, 0.23, 1.79], "O244": [-1.04, 1.18, 1.16], "Hf223": [1.23, -0.75, -1.23], "O240": [1.15, -0.84, 2.95], "O158": [1.52, 1.68, 2.49], "O277": [0.98, 3.06, 0.26], "Si183": [-1.66, 2.43, 2.1], "O212": [-2.1, -0.85, 2.63], "Si263": [1.12, 3.18, 1.94], "Si242": [1.32, -2.41, 3.43], "O186": [-2.69, 3.23, 1.11]}}, "other_routes_in_r²SCAN": ["Its top lies 0.19 eV over the given one's.", "Its top lies 0.59 eV over the given one's."], "run_times": ["r²SCAN relaxation in our DFT code (290 atoms): 184 s on 16 vCPUs (AMD EPYC).", "r²SCAN single point with a search for lower states in our DFT code, 4 runs (290 atoms): 177 to 627 s each on 32 vCPUs (AMD EPYC, Intel Xeon).", "sketches of the reaction's routes from a model of springs: 5 s on 2 vCPUs (AMD EPYC).", "searches for saddles and their ends with a learned potential, and not DFT (290 atoms): 55 s on one shared H100.", "r²SCAN single point in our DFT code, 4 runs (290 atoms): 86 to 144 s each on 16 vCPUs (AMD EPYC, AMD EPYC 9755).", "r²SCAN relaxation of a reaction's end in our DFT code, 8 runs (290 atoms): 216 to 515 s each on 16 vCPUs (AMD EPYC, AMD EPYC 9755, Intel Xeon, Intel Xeon 6975P-C).", "r²SCAN elastic band in our DFT code, 3 runs (290 atoms): 1,056 to 1,408 s each on 32 vCPUs (AMD EPYC).", "HSE06 relaxation in our DFT code (290 atoms): 755 s on 32 vCPUs (AMD EPYC).", "HSE06 single point with a search for lower states in our DFT code (290 atoms): 77 s on one H200.", "HSE06 relaxation of a reaction's end in our DFT code, 2 runs (290 atoms): 1,053 to 1,268 s each on 32 vCPUs (AMD EPYC, Intel Xeon).", "HSE06 elastic band in our DFT code (290 atoms): 207 s on one H100.", "HSE06 single point with a search for lower states in our DFT code, 2 runs (290 atoms): 75 to 76 s each on one H100.", "HSE06 single point with a search for lower states in our DFT code (290 atoms): 2,054 s on 32 vCPUs (AMD EPYC).", "HISS single point with a search for lower states in our DFT code, 3 runs (290 atoms): 94 to 97 s each on one H100.", "HISS single point with a search for lower states in our DFT code (290 atoms): 97 s on one H200.", "r²SCAN displacements of hydrogen in our DFT code, 3 runs (290 atoms): 440 to 775 s each on 16 vCPUs (Intel Xeon)."]}